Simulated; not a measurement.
{"material": "amorphous Hf₈₅Al₁₅ oxynitride with 35% N", "family": "amorphous high-κ oxides", "design": {"base": "Hf", "second": "Al", "second_percent": 15, "third": null, "third_percent": 0, "fourth": null, "fourth_percent": 0, "nitrogen": 35}, "nominal_atomic_percent": {"Al": 5.69, "Hf": 32.22, "N": 21.73, "O": 40.36}, "method": "One cell of this glass, which learned potentials quenched from the melt and DFT then relaxed. One cell's values scatter about the glass's. Springs kept the hot anions from pairing. So fast a quench leaves more disorder than a real glass has, and the composition may really crystallise or unmix. VASP then calculated the cells in r²SCAN+rVV10 at one k-point, without spin. A cell counts as relaxed if no force is over 0.15 eV/Å. A learned potential proposes how the ions follow a strain or a field, and directions in which it slides are pinned. That can leave one cell's modulus a fifth too high. The moduli are Voigt's averages, an upper bound. Neighbours are counted within 1.32 times the cation's usual distance to its three nearest anions, and their means are over the cations. The mean bond length averages each kind of bond's median. The formation energy is from the elements' crystals and molecules, whose runs had their own cutoff and k-meshes, with no correction. The electrons' responses are plain r²SCAN's. The spectrum is of independent electrons on a finer mesh, with the empty bands raised by HSE06's shift. Tauc's line is fitted where α is 30,000 to 200,000 per cm, and no gap is given where it ends well below the cells' lowest transitions. The index is at 633 nm, from ε∞ in a finite field, with that spectrum's dispersion.", "check_against_measurements": {"summary": "Against measurements on dense films and bulk glasses of oxides and oxynitrides, this method's mean error, and its root-mean-square error in a change, were: density 1% low and 5% (45 cases); Young's modulus 18% low and 21% (29 cases); index 1% high and 3% (34 cases); dielectric constant κ 3% low and 37% (76 cases); Tauc gap 13% low and 23% (31 cases, and 1 with no value). Over amorphous materials of all sorts, they were 1% high and 2% for 50 bond lengths, and 1% high and 13% for 53 coordination numbers. No formation energy or thermal conductivity was compared.", "properties": {"density": {"bar": "met", "least_change_taken_as_resolved": "12%"}, "Young's modulus": {"bar": "missed, with an error in a change of 21% (23% among films), against a bar of 11% and 64% for predicting no change", "least_change_taken_as_resolved": "26%"}, "refractive index": {"bar": "missed, with an error in a change of 4.1% among films, against a bar of 3.5% and 19% for predicting no change", "least_change_taken_as_resolved": "7%"}, "dielectric constant κ": {"bar": "missed, with an error in a change of 37% (45% among films), against a bar of 15% and 90% for predicting no change", "least_change_taken_as_resolved": "57%"}, "Tauc gap": {"bar": "missed, with an error in a change of 23%, against a bar of 9% and 39% for predicting no change", "least_change_taken_as_resolved": "26%"}, "mean bond length": {"bar": "missed, with an error in a change of 2.7% among films, against a bar of 2% and 22% for predicting no change", "least_change_taken_as_resolved": "4%"}, "mean coordination number": {"bar": "missed, with an error in a change of 13% (15% among films), against a bar of 10% and 69% for predicting no change", "least_change_taken_as_resolved": "17%"}}}, "atoms_in_the_cell": {"Al": 6, "Hf": 32, "N": 22, "O": 40}, "density_g_per_cm3": 9.168, "youngs_modulus_gpa": 169.889, "mean_coordination": 5.737, "mean_bond_length_angstrom": 2.099, "formation_energy_ev_per_atom": -2.906, "bulk_modulus_gpa": 162.926, "shear_modulus_gpa": 64.051, "failures": [], "structure_from_the_learned_potential": {"cubic_cell_side_angstrom": 10.742, "positions_angstrom": {"Al": [[1.938, 8.79, 5.088], [1.019, 8.751, 2.059], [3.44, 7.219, 7.376], [6.191, 4.368, 8.825], [6.391, 8.534, 1.757], [8.935, 5.389, 9.862]], "Hf": [[0.866, 3.978, 8.921], [0.682, 4.571, 5.013], [3.43, 3.557, 7.164], [5.474, 5.552, 5.609], [3.651, 3.763, 0.405], [3.746, 0.212, 1.626], [1.752, 7.089, 10.301], [3.26, 1.129, 9.224], [3.064, 3.387, 3.458], [3.569, 6.482, 2.49], [1.077, 1.57, 6.592], [4.934, 6.692, 10.258], [8.417, 5.441, 4.919], [3.589, 0.37, 5.039], [0.533, 0.289, 3.824], [9.833, 5.9, 1.843], [7.106, 7.492, 7.787], [0.061, 7.323, 7.612], [8.847, 10.491, 7.388], [0.466, 10.569, 10.064], [8.416, 1.095, 4.586], [8.519, 2.418, 10.076], [6.58, 10.184, 9.832], [5.476, 8.651, 4.955], [6.505, 4.925, 1.726], [5.982, 2.67, 3.794], [5.774, 1.192, 7.247], [0.054, 2.991, 1.549], [8.779, 0.311, 1.601], [9.392, 8.212, 10.479], [8.421, 3.006, 6.972], [8.747, 8.516, 4.668]], "N": [[3.606, 9.126, 4.361], [0.192, 7.29, 1.029], [2.278, 5.249, 3.788], [7.686, 1.41, 8.237], [1.091, 5.939, 8.746], [8.952, 6.927, 8.759], [10.304, 4.399, 0.045], [1.388, 3.686, 6.785], [5.572, 6.868, 1.507], [5.016, 0.226, 8.904], [9.816, 1.193, 6.152], [4.702, 4.022, 2.275], [1.58, 10.59, 5.514], [3.446, 1.524, 6.884], [0.524, 8.584, 9.346], [10.095, 1.467, 0.285], [3.155, 5.768, 0.482], [2.807, 3.261, 9.223], [6.956, 2.137, 5.565], [7.383, 7.204, 5.679], [4.209, 1.417, 3.364], [6.955, 4.625, 3.732]], "O": [[10.44, 4.403, 3.027], [9.788, 8.805, 6.49], [3.799, 5.552, 6.843], [6.293, 8.147, 9.792], [4.835, 6.705, 4.182], [7.907, 4.182, 9.023], [1.827, 10.608, 2.435], [0.647, 8.705, 3.826], [1.463, 2.316, 4.413], [9.945, 1.676, 2.951], [9.041, 6.845, 3.453], [8.301, 6.297, 0.564], [7.271, 4.741, 6.544], [7.801, 3.586, 0.901], [2.052, 3.038, 1.617], [9.323, 10.165, 3.499], [10.477, 9.745, 1.122], [5.389, 3.175, 7.903], [7.912, 9.163, 0.958], [2.411, 10.636, 10.643], [9.959, 2.93, 8.388], [5.487, 4.584, 10.449], [7.31, 1.361, 2.884], [7.425, 0.943, 0.216], [3.457, 7.576, 9.127], [5.87, 6.025, 8.479], [4.133, 1.712, 0.355], [1.211, 0.854, 8.481], [5.316, 9.826, 1.083], [6.848, 8.8, 3.449], [9.472, 3.731, 5.353], [10.407, 6.12, 5.832], [5.329, 10.515, 5.84], [4.513, 3.725, 5.119], [1.961, 7.801, 6.568], [5.051, 7.71, 6.74], [7.134, 9.477, 7.876], [7.843, 10.175, 5.552], [2.631, 8.105, 1.671], [9.147, 10.035, 9.419]]}}, "structure_relaxed_by_dft": {"cubic_cell_side_angstrom": 10.73, "positions_angstrom": {"Al": [[1.937, 8.772, 5.088], [1.005, 8.724, 2.053], [3.472, 7.213, 7.353], [6.165, 4.369, 8.828], [6.401, 8.532, 1.756], [8.913, 5.373, 9.837]], "Hf": [[0.87, 3.972, 8.926], [0.694, 4.57, 5.018], [3.435, 3.564, 7.147], [5.489, 5.502, 5.559], [3.648, 3.772, 0.4], [3.739, 0.188, 1.609], [1.764, 7.093, 10.284], [3.264, 1.125, 9.224], [3.067, 3.374, 3.455], [3.574, 6.488, 2.505], [1.06, 1.561, 6.594], [4.939, 6.708, 10.243], [8.426, 5.429, 4.899], [3.57, 0.361, 5.019], [0.527, 0.273, 3.822], [9.809, 5.886, 1.825], [7.091, 7.476, 7.766], [0.069, 7.324, 7.594], [8.837, 10.46, 7.386], [0.469, 10.554, 10.06], [8.417, 1.082, 4.586], [8.503, 2.415, 10.073], [6.595, 10.188, 9.811], [5.491, 8.638, 4.952], [6.498, 4.941, 1.734], [5.983, 2.637, 3.763], [5.751, 1.179, 7.22], [0.049, 2.987, 1.568], [8.773, 0.302, 1.599], [9.357, 8.192, 10.452], [8.395, 3.014, 6.982], [8.749, 8.5, 4.653]], "N": [[3.601, 9.098, 4.35], [0.176, 7.284, 1.015], [2.279, 5.248, 3.78], [7.663, 1.399, 8.232], [1.074, 5.93, 8.752], [8.945, 6.906, 8.742], [10.268, 4.382, 0.065], [1.392, 3.676, 6.792], [5.568, 6.874, 1.513], [5.016, 0.23, 8.894], [9.786, 1.189, 6.159], [4.676, 4.05, 2.288], [1.565, 10.568, 5.521], [3.463, 1.515, 6.87], [0.502, 8.584, 9.312], [10.084, 1.468, 0.295], [3.153, 5.786, 0.483], [2.825, 3.267, 9.211], [6.947, 2.137, 5.542], [7.382, 7.186, 5.66], [4.202, 1.413, 3.337], [6.925, 4.619, 3.738]], "O": [[10.397, 4.403, 3.047], [9.774, 8.795, 6.487], [3.814, 5.549, 6.819], [6.319, 8.142, 9.785], [4.853, 6.711, 4.179], [7.88, 4.17, 9.006], [1.84, 10.613, 2.452], [0.638, 8.688, 3.826], [1.461, 2.301, 4.428], [9.93, 1.667, 2.958], [9.004, 6.831, 3.428], [8.276, 6.285, 0.553], [7.265, 4.741, 6.526], [7.775, 3.583, 0.912], [2.039, 3.074, 1.616], [9.306, 10.145, 3.494], [10.488, 9.739, 1.129], [5.393, 3.171, 7.89], [7.919, 9.153, 0.961], [2.41, 10.603, 10.633], [9.939, 2.946, 8.383], [5.474, 4.597, 10.45], [7.301, 1.344, 2.877], [7.415, 0.946, 0.23], [3.456, 7.571, 9.1], [5.864, 6.023, 8.478], [4.107, 1.715, 0.36], [1.205, 0.884, 8.493], [5.325, 9.813, 1.075], [6.86, 8.804, 3.444], [9.483, 3.739, 5.394], [10.404, 6.141, 5.793], [5.31, 10.501, 5.807], [4.505, 3.694, 5.108], [1.975, 7.786, 6.569], [5.069, 7.729, 6.746], [7.123, 9.462, 7.86], [7.83, 10.151, 5.552], [2.626, 8.115, 1.659], [9.114, 10.031, 9.432]]}}, "run_times": ["melt and quench on the learned potential PET-MAD-S 1.6 (with VASP's single points, to correct its pressure), 6 runs (98 to 103 atoms): 5,879 to 8,715 s each on 4 vCPUs (AMD EPYC).", "r²SCAN+rVV10 relaxation in VASP, 6 runs (98 to 103 atoms): 468 to 724 s each on 16 vCPUs (AMD EPYC).", "r²SCAN response to a field in VASP, 4 runs (98 to 103 atoms): 779 to 2,021 s each on 16 vCPUs (AMD EPYC, Intel Xeon).", "r²SCAN+rVV10 force constants in VASP, 4 runs (98 to 103 atoms): 661 to 1,135 s each on 16 vCPUs (AMD EPYC).", "r²SCAN+rVV10 elastic constants in VASP, 6 runs (98 to 103 atoms): 848 to 2,129 s each on 16 vCPUs (AMD EPYC, Intel Xeon).", "HSE06 levels in VASP, 4 runs (98 to 103 atoms): 196 to 265 s each on 16 vCPUs (AMD EPYC, Intel Xeon).", "r²SCAN optical spectrum in VASP, 4 runs (98 to 103 atoms): 511 to 925 s each on 16 vCPUs (AMD EPYC, Intel Xeon)."]}